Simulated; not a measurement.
{"formula": "ScAgGe", "space_group": "P-62m", "property": "surface energy and work function", "of": {"face": "(1 1 -2 1)", "terminations": ["AgGe, with Sc at 0.43 Å beneath it as cut", "2 Ge, with 2 Sc at 0.22 Å beneath it as cut"]}, "method": {"name": "r²SCAN on a slab", "program": "dft", "known_error": "In our r²SCAN tests, work functions were 0.2 eV too low on average and up to 0.7 (37 faces of 16 crystals), and five elements' mean surface energies within 21% of measurement; compounds' are untested."}, "notes": ["The surface stress is rough: in our test on one face of a metal, it went from 0.8 to 1.9 N/m with the mesh and the thickness.", "The cut breaks 14.2 Sc–Ag (3.03 to 3.21 Å), 11.1 Sc–Ge (2.87 to 2.89 Å), 7.9 Ag–Ge (2.61 to 2.67 Å), 6.3 Sc–Sc (3.58 Å) and 3.2 Ag–Ag (3.03 Å) bonds per nm², for the two new faces together.", "The slab's two sides differ, so its energy and stress are their means, and any pair of numbers is in the order of the terminations.", "The slab is bare and stoichiometric. A learned potential (PET-OMat) chose its cut and starting positions, from which r²SCAN relaxed it, with its middle held. A reconstruction may have been missed, and no other thickness was tried."], "values": {"mean_surface_energy_J_per_m2": 1.25, "work_function_eV": [4.1, 4.31], "mean_tensile_surface_stress_averaged_over_directions_N_per_m": 1.1, "outer_atoms_move_out_from_slab_middle_A": [{"Ge": 0.03, "Ag": -0.15}, {"Ge": 0.0}]}, "structure": {"cell": {"a": 6.886, "c": 4.027}, "sites": [["Sc", "3f", 0.4163, 0, 0], ["Ag", "3g", 0.746, 0, 0.5], ["Ge", "1a", 0, 0, 0], ["Ge", "2d", "1/3", "2/3", 0.5]], "relaxed_in": "r²SCAN", "starting_structure": "a calculated one from the Materials Project", "slab": {"atoms": 36, "thickness_A": 10.5, "surface_cell": {"a": 7.98, "b": 7.98, "gamma": 96.8}}}, "ground_state": {"method": "r²SCAN", "program": "dft", "energy_above_hull_meV_per_atom": 0, "magnetic_order": "none"}, "run_times": {"this_property": ["The learned potential PET-OMat, first guess at the structure, which DFT may not use (9 atoms): 8 s on 4 vCPUs (AMD EPYC).", "The learned potential PET-OMat, screening and relaxations of candidate slabs, 3 runs (at most 112 atoms): from 25 s (1 face) to 4.6 min (11 faces) on 16 vCPUs, summing to 5.9 min.", "r²SCAN relaxation in a fixed cell, 5 runs (cell with vacuum): from 22 s (27 atoms, 36 k-points, 4 steps) to 4.1 min (54 atoms, 30 k-points, 6 steps) on 16 vCPUs (AMD EPYC), summing to 9.6 min.", "r²SCAN single point, 6 runs: from 31 s (27 atoms, 64 k-points, cell with vacuum) to 3.6 min (54 atoms, 56 k-points, cell with vacuum) on 16 vCPUs (AMD EPYC), summing to 11 min.", "r²SCAN single point, 3 runs (9 atoms): from 29 s (1,088 k-points) to 2.6 min (1,225 k-points) on 4 vCPUs (AMD EPYC), summing to 4.8 min.", "Together these used 7.4 vCPU-hours.", "These runs were for 5 cuts of its faces together."]}}